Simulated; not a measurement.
{"formula": "Li6WN4", "space_group": "P4_2/nmc", "property": "electric field gradients and quadrupole couplings", "method": {"name": "r²SCAN", "program": "dft", "known_error": "In our tests on 74 crystals, 83 quadrupole couplings of various elements lay typically 10% from the measured ones, and within 25% four times in five, though small ones can be far off."}, "notes": ["The gradients are for atoms at rest. Vzz is the tensor's principal value of largest size. A coupling is the size of eQVzz/h, for the isotope's tabulated quadrupole moment Q (Stone, IAEA, INDC(NDS)-0833, 2021). A site's number counts its element's sites in the structure's order.", "Spin–orbit coupling is left out, which can move the gradients at and beside W. In our tests it moved some heavy elements' by next to nothing, and Bi's in Bi₂Se₃ by over half.", "We haven't compared a gradient at W with measurement, so the known error doesn't cover it.", "The remaining notes are on the crystal's structure and ground state.", "The gap in r²SCAN is typically 20 to 30% too narrow, by our tests."], "caution": "Some of these results are doubtful; see the notes after them.", "structure": {"origin_choice": 2, "cell": {"a": 6.645, "c": 4.889}, "sites": [["Li", "4d", 0.25, 0.25, 0.1701], ["Li", "8f", 0.537, 0.463, 0.25], ["W", "2a", 0.75, 0.25, 0.75], ["N", "8g", 0.25, 0.5087, 0.4499]], "relaxed_in": "r²SCAN", "starting_structure": "a calculated one from the Materials Project"}, "values": {"sites": {"Li1": {"Vzz_1e21_V_per_m2": -0.087, "asymmetry": 0.3, "isotope": "7Li", "quadrupole_coupling_size_MHz": 0.084, "highest_NQR_line_MHz": 0.043}, "Li2": {"Vzz_1e21_V_per_m2": -0.148, "asymmetry": 0.93, "isotope": "7Li", "quadrupole_coupling_size_MHz": 0.143, "highest_NQR_line_MHz": 0.081}, "W": {"Vzz_1e21_V_per_m2": 24.1, "asymmetry": 0.0}, "N": {"Vzz_1e21_V_per_m2": -1.59, "asymmetry": 0.86, "Vzz_axis": "at 22° to its shortest bond (to W)", "isotope": "14N", "quadrupole_coupling_size_MHz": 0.784, "highest_NQR_line_MHz": 0.756}}}, "ground_state": {"method": "r²SCAN", "program": "dft", "energy_above_hull_meV_per_atom": 0, "magnetic_order": "none"}, "notes_on_the_results": {"notes": ["By Löwdin's projections, N's p orbital along the axis of Vzz holds 1.52 electrons, and the two across it 1.53 each on average. These counts move charge from anions to cations, so they compare only between sites with like neighbours, and to about 0.03 electron. In our tests an imbalance of under 0.2 electron followed the gradient poorly.", "Where the asymmetry is near 1, Vzz's sign and axis say little."]}, "run_times": {"this_property": ["r²SCAN single point with electric field gradients (22 atoms, 160 k-points): 8 s on 4 vCPUs (AMD EPYC).", "r²SCAN single point (22 atoms, 160 k-points): 12 s on 4 vCPUs (AMD EPYC).", "Together these used 80 vCPU-seconds."]}}